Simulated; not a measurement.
{"formula": "BiMg2O2(PO4)", "space_group": "Pnma", "property": "point defect", "of": {"defect": "O vacancy", "site": ["O", "8d", 0.0045, 0.5019, 0.8281]}, "method": {"name": "HSE06 supercell at one k-point, with the atoms held where r²SCAN left them after a search in PBEsol, and corrected for its size", "program": "VASP 6.6.1, with our DFT code for the band gap and the permittivities, and pydefect 0.10.1 for the correction", "known_error": "Seven anion vacancies' levels were 0.5 eV from measured ones on average."}, "notes": ["In such a compound of Bi, HSE06's gap may be too wide as well as too narrow, and the levels' depths err with it.", "The remaining notes are on the crystal's structure and ground state.", "With spin–orbit coupling a gap in r²SCAN is usually too narrow, so it needn't be nearer the real one than the gap without."], "caution": "Some of these results are doubtful; see the notes after them.", "values": {"host_band_gap_eV": 5.08, "stable_charges": [2, 0], "further_charges_may_be_stable": true, "transition_levels": [{"charges": "+2/0", "above_valence_band_eV": 2.86, "below_conduction_band_eV": 2.23}]}, "structure": {"cell": {"a": 11.901, "b": 5.286, "c": 7.808}, "sites": [["Bi", "4c", 0.0971, 0.25, 0.0088], ["Mg", "4c", 0.4011, 0.25, 0.1906], ["Mg", "4c", 0.4058, 0.25, 0.7984], ["P", "4c", 0.1983, 0.25, 0.4823], ["O", "4c", 0.2551, 0.25, 0.3068], ["O", "4c", 0.284, 0.25, 0.6274], ["O", "8d", 0.0045, 0.5019, 0.8281], ["O", "8d", 0.1245, 0.0077, 0.4946]], "relaxed_in": "r²SCAN", "starting_structure": "a calculated one from the Materials Project"}, "ground_state": {"method": "r²SCAN", "program": "our DFT code", "energy_above_hull_meV_per_atom": 0, "magnetic_order": "none"}, "notes_on_the_results": {"notes": ["Charges from +2 to 0 were calculated, in a supercell of 80 atoms whose images lie 9.4 Å apart. There, at one mean-value k-point, away from Γ, VASP relaxed eight defect structures with PBEsol, and then, with r²SCAN, the best at each charge that the defect held. A relaxation stops, often at its first step in the second functional, once it is predicted to gain under 4 meV more in the first or 8 meV in the second, and that gain is counted. One that runs out of steps may have up to 50 meV left. The size correction (after Kumagai and Oba) uses a static permittivity of 7.6 to 16.2 by axis. Of three sites it is on the one that is lowest at a charge of +2, by 2.41 and 2.50 eV in PBEsol. Its other charges were started only there, and on another site its levels may differ. Of the four sites that O has, only three were calculated.", "VASP then ran HSE06 on three of the defect's structures and on the perfect cell, with the atoms held. Those are the states that were stable in r²SCAN or might become so, and the hybrid hasn't tested any other charge. The valence-band top is the perfect cell's highest level, moved by r²SCAN's step from its k-point to the true top, and the gap of 5.1 eV is HSE06's by our DFT code. These values leave out spin–orbit coupling, which narrows the ground state's gap by 0.45 eV.", "As the Fermi level rises through the gap, the defect's charge goes from +2 to 0. (+2/0) lies 2.86 eV above the valence-band top and 2.23 eV below the conduction-band bottom. It takes more than one electron at once (negative U), and there the charge +1 lies 0.15 eV higher. No negative state was found to be stable in the gap.", "Counting from the valence-band top, the study from r²SCAN's energies, in the same gap, has (+2/0) at 2.76 eV.", "At a charge of +2, its 2 nearest Mg (at first 2.03 Å away) move by 0.2 to 0.4 Å outwards, and its 2 nearest Bi (at first 2.19 to 2.23 Å away) move about 0.3 Å outwards. At a charge of 0, its 2 nearest Mg (at first 2.03 Å away) move about 0.35 Å outwards, and its 2 nearest Bi (at first 2.19 to 2.23 Å away) move about 0.2 Å inwards.", "No run was made at a negative charge, since the search stops where PBEsol shows no level of the defect's own for more electrons, so such a state isn't ruled out.", "The remaining notes are on the crystal's structure and ground state.", "The ground state's band edges weren't searched for again with spin–orbit coupling, so its gap with that may be too wide.", "Without spin–orbit coupling, a wide gap in r²SCAN of an oxide of Bi is typically within about 10% of the measured edge of absorption."]}, "run_times": {"this_property": ["Our DFT code, r²SCAN single point (40 atoms, 24 k-points): 18 s on 4 vCPUs (AMD EPYC).", "Our DFT code, HSE06 single point with band energies (40 atoms, 18 k-points, bands at 3 k-points): 3.0 min on 16 vCPUs (AMD EPYC).", "Our DFT code, r²SCAN single point with band energies (40 atoms, 54 k-points, bands at 4 k-points): 22 s on 16 vCPUs (Intel Xeon).", "Our DFT code, r²SCAN DFPT Γ-point phonons, permittivity and Born charges with their ground state (40 atoms, 24 k-points, further k-points of its own for the field's response): 3.3 min on 16 vCPUs (AMD EPYC).", "pydefect, finite-size charge corrections, 10 runs: 1 to 3 s each on 4 vCPUs (AMD EPYC), summing to 18 s.", "Its runs, timed or not, include those on the perfect crystal, and the semilocal search for the defect's structures."]}}